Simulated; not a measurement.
{"formula": "Ho(NO3)3", "space_group": "P2_1/c", "property": "one free layer's structure and bands, and the energy to peel it off the crystal", "method": {"name": "r²SCAN+rVV10, with HSE06 for the gap that is marked so", "program": "our DFT code", "known_error": "In our tests its exfoliation energies lay within the wide scatter of measurements for three crystals and 35% under the one measurement for a fourth, the gaps of 11 monolayers were on average a fifth narrower than tunnelling spectra give on a substrate (which itself narrows them), and the ionisation energies of three dichalcogenides were within 0.15 eV of the usual values on a substrate, so that with the narrow gaps their affinities came out 0.4 to 0.6 eV too large, while wide-gap BN's ionisation energy was 1.5 eV too small. Those tests were all without HSE06."}, "notes": ["The band edges leave out the 4f levels of Ho, which may really lie in the gap and set the ionisation energy or the affinity.", "The layer's values leave out spin–orbit coupling.", "The shortest contact between the crystal's layers is O–O.", "The layer was relaxed with about 14 Å of vacuum between its images, keeping its symmetry, and wasn't tested for distortions or unstable vibrations. Its cell is converged to about 0.3% by its stress, with any steps made between relaxations in fixed cells.", "The space group and the ground state are the bulk crystal's, as are the sizes of the errors in the later notes, though their warnings about the method hold for the layer too.", "The remaining notes are on the crystal's structure and ground state.", "Ho is calculated as trivalent, with its 4f electrons held in the core, so their moment and levels are left out. Its PAW file is pslibrary's, regenerated with an added f projector that was set by agreement with VASP.", "The gap in r²SCAN+rVV10 is usually too narrow, but the 4f levels that are left out, above all Pr's and Tb's, can really lie inside a wide gap, and make the real one narrower still."], "caution": "Some of these results are doubtful; see the notes after them.", "values": {"exfoliation_energy_meV_per_Å2": 15.6, "exfoliation_energy_meV_per_atom": 17, "layer_band_gap_eV": 3.91, "layer_gap_is_direct": true, "layer_valence_top_at": "Γ", "layer_conduction_bottom_at": "Γ", "layer_band_gap_hse06_eV": 5.37, "layer_ionisation_energy_eV": 8.61, "layer_electron_affinity_eV": 4.69, "layer_magnetic_order_without_4f_moments": "none", "layer_thickness_between_outermost_nuclei_Å": 9.56, "layer_strain_when_freed_percent": {"least": 0.1, "greatest": 0.2}, "layer_spacing_in_the_crystal_Å": 10.83, "shortest_contact_between_layers_Å": 2.89}, "structure": {"free_layer": {"layer_group_in_its_standard_setting": "p2_1/b11", "cell": {"a": 6.062, "b": 9.517, "gamma": 90.0}, "columns": ["element", "x", "y", "height_Å"], "atoms": [["Ho", 0.1846, 0.8049, -2.567], ["Ho", 0.3154, 0.3049, -2.567], ["Ho", 0.6846, 0.6951, 2.567], ["Ho", 0.8154, 0.1951, 2.567], ["N", 0.2049, 0.0571, -4.139], ["N", 0.2951, 0.5571, -4.139], ["N", 0.7353, 0.8277, -3.103], ["N", 0.7647, 0.3277, -3.103], ["N", 0.1055, 0.3276, -0.085], ["N", 0.3945, 0.8276, -0.085], ["N", 0.6055, 0.1724, 0.085], ["N", 0.8945, 0.6724, 0.085], ["N", 0.2353, 0.6723, 3.103], ["N", 0.2647, 0.1723, 3.103], ["N", 0.7049, 0.4429, 4.139], ["N", 0.7951, 0.9429, 4.139], ["O", 0.2414, 0.1637, -4.779], ["O", 0.2586, 0.6637, -4.779], ["O", 0.146, 0.9426, -4.611], ["O", 0.354, 0.4426, -4.611], ["O", 0.6536, 0.2302, -3.605], ["O", 0.8464, 0.7302, -3.605], ["O", 0.5367, 0.841, -3.377], ["O", 0.9633, 0.341, -3.377], ["O", 0.2305, 0.0617, -2.851], ["O", 0.2695, 0.5617, -2.851], ["O", 0.6695, 0.413, -2.338], ["O", 0.8305, 0.9131, -2.338], ["O", 0.5283, 0.1657, -1.058], ["O", 0.9717, 0.6657, -1.058], ["O", 0.0623, 0.2268, -0.86], ["O", 0.4377, 0.7268, -0.86], ["O", 0.2317, 0.4217, -0.514], ["O", 0.2683, 0.9217, -0.514], ["O", 0.7317, 0.0783, 0.514], ["O", 0.7683, 0.5783, 0.514], ["O", 0.5623, 0.2732, 0.86], ["O", 0.9377, 0.7732, 0.86], ["O", 0.0283, 0.3343, 1.058], ["O", 0.4717, 0.8343, 1.058], ["O", 0.1695, 0.087, 2.338], ["O", 0.3305, 0.587, 2.338], ["O", 0.7305, 0.4383, 2.851], ["O", 0.7695, 0.9383, 2.851], ["O", 0.0367, 0.659, 3.377], ["O", 0.4633, 0.159, 3.377], ["O", 0.1536, 0.2698, 3.605], ["O", 0.3464, 0.7698, 3.605], ["O", 0.646, 0.5574, 4.611], ["O", 0.854, 0.0574, 4.611], ["O", 0.7414, 0.3363, 4.779], ["O", 0.7586, 0.8363, 4.779]], "relaxed_in": "r²SCAN+rVV10"}, "bulk_crystal": {"cell": {"a": 10.841, "b": 6.059, "c": 9.498, "beta": 92.99}, "sites": [["Ho", "4e", 0.2373, 0.1787, 0.211], ["N", "4e", 0.0084, 0.1115, 0.6725], ["N", "4e", 0.2886, 0.73, 0.1952], ["N", "4e", 0.3841, 0.215, 0.9694], ["O", "4e", 0.0484, 0.2618, 0.0811], ["O", "4e", 0.0793, 0.0688, 0.7785], ["O", "4e", 0.0969, 0.5333, 0.8414], ["O", "4e", 0.2212, 0.6771, 0.6011], ["O", "4e", 0.2649, 0.232, 0.9557], ["O", "4e", 0.314, 0.5308, 0.1875], ["O", "4e", 0.3313, 0.6559, 0.7959], ["O", "4e", 0.4276, 0.1538, 0.0863], ["O", "4e", 0.4442, 0.2388, 0.3683]], "relaxed_in": "r²SCAN+rVV10", "starting_structure": "a calculated one from the Materials Project"}}, "ground_state": {"method": "r²SCAN+rVV10", "program": "our DFT code", "energy_above_hull_meV_per_atom": 0, "magnetic_order_without_4f_moments": "none"}, "notes_on_the_results": {"notes": ["Where the edges lie is less sure than the gap, since other valleys may come close.", "In HSE06, by our DFT code, at the same positions and without spin–orbit coupling, the layer's gap is 5.37 eV, direct or nearly so. The nitrate ion also absorbs light near 4.1 eV, by an excitation within the ion, which a band gap leaves out (in water at 303 nm: Holliman et al., 2017, Sci. Rep. 7, 11105). The crystal's gap in HSE06 is 5.35 eV."]}, "run_times": {"this_property": ["Our DFT code, r²SCAN+rVV10 single point, 12 runs (52 atoms): from 13 s to 18 s (both of those: 36 k-points) on 16 vCPUs, summing to 3.2 min.", "Our DFT code, r²SCAN+rVV10 relaxation in a fixed cell, 4 runs (52 atoms, 12 k-points, cell with vacuum): from 24 s (5 steps) to 42 s (8 steps) on 16 vCPUs, summing to 2.3 min.", "Our DFT code, r²SCAN+rVV10 single point with band energies, 2 runs (52 atoms, 12 k-points, cell with vacuum): 26 s (bands at 12 k-points) and 51 s (bands at 34 k-points) on 16 vCPUs (AMD EPYC).", "Our DFT code, HSE06 single point with band energies (52 atoms, 6 k-points, bands at 1 k-point, cell with vacuum): 14 min on 32 vCPUs (AMD EPYC).", "Our DFT code, HSE06 single point (52 atoms, 12 k-points): 4.0 min on 16 vCPUs (AMD EPYC).", "Together these used 10 vCPU-hours."]}}